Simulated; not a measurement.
{"formula": "Y2NiIr", "space_group": "Amm2", "property": "relaxed structure and formation energy", "method": {"name": "r²SCAN", "program": "our DFT code", "known_error": "On alloys and other crystals with few anions or none in our tests, it missed measured formation enthalpies by 0.05 eV per atom and volumes by 1.5% on average. Its competing phases and elements may have used any of our builds. Put on one zero, their energies agreed within 0.13 meV per atom in nine of ten, but about one magnetic run in fifty ended in another state."}, "notes": ["A learned potential took the relaxation's first steps, and DFT finished it. No distortion of lower symmetry was looked for, except any that an order of spins or orbitals brings, so the crystal may be unstable against one.", "The values with spin–orbit coupling rest on a further run, with no atom moved. All the others leave it out. In our tests on six compounds, our DFT code and VASP differed by 0.01 eV per atom on average in the coupling's effect on the formation energy.", "The hull is built from a list of measured and predicted phases of these elements, in the same method. Most of those were relaxed by a learned potential and then loosely by DFT, which in a few left the potential's cell as it was.", "In our tests the cohesive energies of 22 transition metals missed by 0.4 eV per atom on average, and a compound carries its elements' errors in proportion.", "The states at the Fermi level are averaged over about 0.1 eV.", "A label such as Y1 counts that element's sites, in the structure's order.", "The formation energy is relative to hcp Y (ferromagnetic in r²SCAN, unlike the real metal; the moments lower that metal by about 40 meV per Y atom), ferromagnetic fcc Ni and fcc Ir."], "values": {"formation_energy_eV_per_atom": -0.648, "energy_above_hull_meV_per_atom": 22, "cohesive_energy_eV_per_atom": 5.65, "band_gap_eV": 0.0, "states_at_fermi_level_per_eV_per_atom": 0.59, "unenhanced_sommerfeld_coefficient_mJ_per_K2_per_mol_of_atoms": 1.38, "density_g_per_cm3": 8.54, "volume_Å3_per_atom": 20.84, "magnetic_order": "none", "formation_energy_with_spin_orbit_eV_per_atom": -0.635, "band_gap_with_spin_orbit_eV": 0.0, "states_at_fermi_level_with_spin_orbit_per_eV_per_atom": 0.61, "dimensions_of_bonding": 3, "is_polar": true, "nearest_neighbours_Å": {"Ni–Ir": 2.52, "Y–Ni": 2.91, "Y–Ir": 2.92}, "neighbours": {"Y1": "4 Ir at 2.92 Å, 3 Ni (1 at 2.98 and 2 at 3.00 Å) and 6 Y (4 at 3.60 and 2 at 3.62 Å)", "Y2": "4 Ni at 2.91 Å, 3 Ir at 2.99 Å and 6 Y (4 at 3.60 and 2 at 3.62 Å)", "Ni": "2 Ir at 2.52 Å (106° apart) and 7 Y (4 at 2.91, 1 at 2.98 and 2 at 3.00 Å)", "Ir": "2 Ni at 2.52 Å (106° apart) and 7 Y (4 at 2.92 and 3 at 2.99 Å)"}, "shortest_distances_of_other_pairs_Å": {"Ni–Ni": 3.93, "Ir–Ir": 3.93}, "lowest_mixture_of_other_formulas": [{"formula": "Y5Ir3", "space_group": "P4/ncc", "share_of_atoms": 0.583, "formation_energy_eV_per_atom": -0.832, "structure_is_from": "the Materials Project"}, {"formula": "Y15Ni32", "space_group": "F-43m", "share_of_atoms": 0.228, "formation_energy_eV_per_atom": -0.371, "structure_is_from": "the Materials Project"}, {"formula": "Y2Ni3Ir", "space_group": "R-3m", "share_of_atoms": 0.189, "formation_energy_eV_per_atom": -0.533, "structure_is_from": "Alexandria"}], "energy_above_that_mixture_meV_per_atom": 22}, "structure": {"cell": {"a": 4.041, "b": 3.931, "c": 10.496}, "sites": [["Y", "2a", 0, 0, 0], ["Y", "2b", 0.5, 0, 0.2866], ["Ni", "2a", 0, 0, 0.7158], ["Ir", "2b", 0.5, 0, 0.5717]], "relaxed_in": "r²SCAN", "before_relaxation": {"source": "a calculated one from the Alexandria database", "space_group": "Amm2", "cell": {"a": 4.154, "b": 3.889, "c": 10.475}, "sites": [["Y", "2a", 0, 0, 0], ["Y", "2b", 0.5, 0, 0.286], ["Ni", "2a", 0, 0, 0.7165], ["Ir", "2b", 0.5, 0, 0.5699]]}}, "notes_on_the_results": {"notes": ["Another structure of this formula, one from OQMD in space group P2_1/m, lies 16 meV per atom below the crystal. That structure has a formation energy of −0.664 eV per atom and 20.9 Å³ per atom, and is listed with 8 atoms in its primitive cell. On its own mesh of k-points, that structure's gap is zero in r²SCAN.", "No lower state came from starting with parallel or opposed spins."]}, "run_times": {"relaxation_and_ground_state": ["The learned potential PET-OMat, first guess at the structure, which DFT may not use (4 atoms): 7 s on 4 vCPUs (Intel Xeon).", "Our DFT code, r²SCAN single point, 11 runs: from 11 s (4 atoms, 120 k-points, spin-polarised) to 55 s (8 atoms, 240 k-points, spin-polarised, light settings) on 4 vCPUs (Intel Xeon), summing to 5.0 min.", "Our DFT code, r²SCAN single point (8 atoms, 270 k-points, spin-polarised, light settings): 31 s on 16 vCPUs (Intel Xeon).", "Our DFT code, r²SCAN relaxation (4 atoms, 480 k-points, 6 steps): 26 s on 4 vCPUs (Intel Xeon).", "Our DFT code, r²SCAN relaxation (4 atoms, 2,646 k-points, 6 steps): 38 s on 16 vCPUs (Intel Xeon).", "Our DFT code, r²SCAN single point with band energies (4 atoms, 560 k-points, bands at 418 k-points): 39 s on 4 vCPUs (Intel Xeon).", "Our DFT code, r²SCAN single point with density of states (4 atoms, 1,944 k-points): 62 s on 4 vCPUs (Intel Xeon).", "Our DFT code, r²SCAN+SOC single point with density of states (4 atoms, 1,944 k-points): 72 s on 16 vCPUs (Intel Xeon).", "Together these used 67 vCPU-minutes."]}}